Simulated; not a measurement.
{"case": "Fe in place of Ga at the interface of Pt(110) on β-Ga₂O₃(100)", "method": "The results below are calculated by density functional theory, and not measured. Each follows the name of its functional. The learned potential PET-MAD relaxed 74 starting structures. From its lowest and displacements of the best, r²SCAN in our DFT code (PAW, 500 eV, Gaussian smearing of 0.1 eV) relaxed 13 to 0.02 eV/Å on a shifted 4×3 k-mesh, and gave the listed sites' values on 7×5. The slab has a dipole correction. Its two ends are held, at the distance that PET-MAD's relaxation or else the clean cell gave, unless r²SCAN's stress across it was over 0.3 GPa and so reset that. HSE06, also in our DFT code, ran on the whole cell at r²SCAN's structures. Its value is its difference from r²SCAN on 2×2, added to r²SCAN's. For 2 of HSE06's sites our DFT code warned that a state with a gap or unpaired electrons might lie lower, which wasn't pursued. Band edges are the bulk crystal's in the same functional, placed in the cell by the potential at its atoms. A site has spin only where a moment is given. Nothing has spin–orbit coupling.", "check_against_measurements": "Too few measurements were found to check this method on compounds: r²SCAN missed 5 measured shifts of the barrier, all but one by hydrogen at an unknown density, by 0.06 eV (root mean square), against 0.14 eV for guessing no change. At contacts on Si and Ge the same method failed its checks of both segregation energies and shifts. No measurement tested a segregation or partition energy at a contact on a compound, which site is lowest, the barriers themselves, or any value in HSE06 or at the lower density.", "numerical_checks": "In 24 cases at contacts, r²SCAN single points in VASP came within 0.08 eV of our DFT code's for one segregation energy each and any shift, and a finer k-mesh moved those by up to 0.04 eV. A longer search found no lower site for that energy but for a form of Se in Si that only a dense sheet can take. A slab thinner by a fifth moved four dopants' energies at one contact by up to 0.07 eV from the semiconductor's interior and 0.13 eV from the metal's.", "limits": "This is one ordered interface at 0 K, with one dopant atom in each cell. It has no steps, dislocations, vacancies, clusters or second phases, which can dominate a real sample, and nothing tests whether so much of the dopant would dissolve.", "interface": "Calculated figures here are r²SCAN's, unless another method is named. Pt (fcc, space group Fm-3m, with a = 3.94 Å before straining) is laid with its (110) face on β-Ga₂O₃(100), and its [0 0 1] direction along the semiconductor's [0 1 −1]. The semiconductor has r²SCAN's own lattice, and the contact is strained to fit it, by −0.1% along that direction and −3.4% across it, with a shear strain of 1.7%. That leaves it under a mean compression of 3.7 GPa, which a relaxed film lacks. That stress raises a dopant's energy inside the contact by about 0.11 eV for each 5 Å³ that it adds, and does the opposite for one that shrinks the crystal. This orientation was picked because it fits a small cell, and needn't be the one in which a real film grows. The oxide ends in its (100)B cleavage, between layers of GaO₆ octahedra. The β-Ga₂O₃ ends in a plane of 6 O and 3 Ga. The next plane has 4 Pt, and the one over it 5 Pt. The bonds from the semiconductor to the contact, up to 1.2 times the sum of the covalent radii, are 2 Ga–Pt of 2.51 to 2.57 Å and 2 O–Pt of 2.21 to 2.24 Å. The slab has 22 Å of the semiconductor under 16 Å of the contact. The contact's far face is held on the strained crystal's sites, and is bare. The semiconductor's far face is bare too. The learned potential PET-MAD searched over where the contact begins and how the two lie, with single atoms of Pt added or removed, and r²SCAN relaxed 10 of its lowest structures. The lowest of those was taken. Short anneals with that potential then found no lower arrangement of the same atoms, and in r²SCAN another is only 0.09 eV higher. The search may have missed a lower structure, and kept only abrupt ones, so any mixing or further reaction of the two crystals is left out. The structure wasn't compared with a measured one.", "definitions": "The segregation energy is that of the cell with Fe on the lowest site found at the interface, less that with it on the lowest found in one side's interior, both in place of Ga. It is negative where the dopant prefers the interface, which reaches from about 4.5 Å under the boundary to 3.1 Å over it. The boundary is the height at which β-Ga₂O₃, below, meets Pt. The energies in sites count from that lowest site at the interface. Every cell is neutral and has one dopant, so in an interior too the dopants form a sheet. Its carriers can pass to the other side, 1 to 2 nm away, so that reference isn't a bulk crystal's at a set Fermi level. The shift is the doped cell's barrier for electrons less the clean cell's, from the electrostatic potential at the deep atoms of each side, so that it includes any band bending in the first 1 to 2 nm. The barrier for holes changes by as much the other way. A barrier lies between the Fermi level and a band edge of bulk β-Ga₂O₃, and is negative where the Fermi level is in that band. It wasn't tried in place of O or Pt or as an interstitial, where it may lie lower.", "warnings": ["There is no value at a lower density, so how far the results are from a lone dopant's is untested.", "Some of these results are doubtful; see the notes after them."], "dopant_density_in_1e14_per_cm2": 1.89, "segregation_energy_eV": {"from the interior of β-Ga₂O₃": {"r2SCAN": -0.33, "HSE06": null}}, "electron_barrier_shift_eV": {"r2SCAN": 0.02, "HSE06": null}, "lowest_site_at_the_interface": {"relaxed_in": "r2SCAN", "place": "the first atomic layer of β-Ga₂O₃", "sort": "in place of Ga", "height_over_the_boundary_A": -1.2, "neighbours": "5 O at 1.94 to 2.25 Å and 1 Pt at 2.56 Å", "replaces_atom": 97, "moment_muB": {"r2SCAN": 4.9}}, "barriers_eV": {"r2SCAN": {"clean": {"for electrons": 0.7, "for holes": 2.32}, "doped": {"for electrons": 0.72, "for holes": 2.3}}, "HSE06": {"clean": {"for electrons": 1.14, "for holes": 3.05}}}, "sites": [{"relaxed_in": "r2SCAN", "place": "the interior of β-Ga₂O₃", "sort": "in place of Ga", "height_over_the_boundary_A": -11.0, "neighbours": "6 O at 1.95 to 2.13 Å", "replaces_atom": 82, "moment_muB": {"r2SCAN": 5.0}, "counts_as_the_interface": false, "energy_eV": {"r2SCAN": 0.33, "HSE06": null}}, {"relaxed_in": "r2SCAN", "place": "the sixth atomic layer of β-Ga₂O₃", "sort": "in place of Ga", "height_over_the_boundary_A": -7.2, "neighbours": "6 O at 1.95 to 2.13 Å", "replaces_atom": 87, "moment_muB": {"r2SCAN": 5.0}, "counts_as_the_interface": false, "energy_eV": {"r2SCAN": 0.34}}, {"relaxed_in": "r2SCAN", "place": "the fourth atomic layer of β-Ga₂O₃", "sort": "in place of Ga", "height_over_the_boundary_A": -4.3, "neighbours": "4 O at 1.85 to 1.90 Å", "replaces_atom": 111, "moment_muB": {"r2SCAN": 5.0}, "counts_as_the_interface": true, "energy_eV": {"r2SCAN": 0.47, "HSE06": null}, "electron_barrier_shift_eV": {"r2SCAN": 0.02, "HSE06": null}}, {"relaxed_in": "r2SCAN", "place": "the first atomic layer of β-Ga₂O₃", "sort": "in place of Ga", "height_over_the_boundary_A": -1.2, "neighbours": "5 O at 1.94 to 2.25 Å and 1 Pt at 2.56 Å", "replaces_atom": 97, "moment_muB": {"r2SCAN": 4.9}, "counts_as_the_interface": true, "energy_eV": {"r2SCAN": 0.0, "HSE06": null}, "electron_barrier_shift_eV": {"r2SCAN": 0.02, "HSE06": null}}, {"relaxed_in": "r2SCAN", "place": "the first atomic layer of β-Ga₂O₃", "sort": "in place of Ga", "height_over_the_boundary_A": -1.2, "neighbours": "5 O at 1.99 to 2.20 Å and 1 Pt at 2.45 Å", "replaces_atom": 107, "counts_as_the_interface": true, "energy_eV": {"r2SCAN": null}, "electron_barrier_shift_eV": {"r2SCAN": null}}, {"relaxed_in": "r2SCAN", "place": "the first atomic layer of β-Ga₂O₃", "sort": "in place of Ga", "height_over_the_boundary_A": -1.2, "neighbours": "5 O at 1.98 to 2.05 Å", "replaces_atom": 117, "moment_muB": {"r2SCAN": 4.8}, "counts_as_the_interface": true, "energy_eV": {"r2SCAN": 0.01, "HSE06": null}, "electron_barrier_shift_eV": {"r2SCAN": 0.13, "HSE06": null}}], "change_in_an_electrons_potential_energy": {"about": "In r²SCAN, with the dopant on that lowest site: the median over the other atoms in slices of 4 Å, against the deep atoms of β-Ga₂O₃.", "height_over_the_boundary_A": [-22, -18, -14, -10, -6, -2, 3, 6, 10, 14, 17], "eV": [0.0, 0.0, 0.0, 0.0, 0.0, -0.01, -0.01, -0.02, -0.02, -0.02, -0.01]}, "why_null": ["For HSE06's segregation energy from β-Ga₂O₃, HSE06's shift, an energy in sites and a shift in sites: a run's electrons didn't reach self-consistency.", "For an energy in sites and a shift in sites: the metal took on a moment far from the dopant, which the clean cell wasn't allowed.", "For an energy in sites and a shift in sites: the dopant has a large moment, whose energy couldn't be told from that of the metal's turning magnetic."], "structures": {"about": "Cartesian positions in Å, both relaxed in r²SCAN. The doped one has the lowest site at the interface, and began from PET-MAD's relaxed structure. Atoms count from 1.", "cell": [[3.0385, 5.8078, 0.0], [-6.0771, 5.8078, 0.0], [0.0, 0.0, 52.7777]], "boundary_z": 29.53, "held_atoms": [1, 2, 3, 4, 5, 15, 21, 22, 23, 24, 25, 35, 41, 42, 43, 44, 45, 55, 146, 147, 154, 155, 162, 163, 170, 171, 178, 179], "clean": ["Ga -4.556 5.838 7.378", "Ga -3.037 8.734 6.769", "O 1.521 4.183 6.520", "O -4.556 7.484 6.500", "O -3.037 5.851 8.441", "Ga -1.518 8.745 9.680", "Ga -3.037 4.367 13.394", "Ga -3.037 5.756 10.394", "Ga -1.518 7.342 12.603", "O -1.518 4.558 10.515", "O -3.037 8.564 12.513", "O -1.518 7.134 10.597", "O -3.037 5.961 12.424", "O -1.518 4.407 14.431", "O -3.037 8.711 8.662", "Ga 0.001 7.266 15.564", "Ga -1.518 4.276 16.365", "O 0.001 3.068 16.438", "O 0.001 5.677 16.541", "O -1.518 7.226 14.532", "Ga 1.521 5.838 7.378", "Ga 0.001 2.927 6.769", "O -1.518 4.183 6.520", "O -1.518 1.676 6.500", "O 0.001 0.043 8.441", "Ga 1.521 2.938 9.681", "Ga -3.037 10.175 13.393", "Ga -3.037 11.564 10.393", "Ga -4.557 7.342 12.603", "O -4.556 4.558 10.515", "O 0.001 2.756 12.513", "O -4.557 7.134 10.597", "O 0.001 0.153 12.424", "O -4.557 4.407 14.430", "O 0.001 2.903 8.662", "Ga -3.037 7.266 15.564", "Ga -1.518 10.085 16.364", "O -3.038 3.069 16.437", "O -3.038 5.677 16.541", "O -4.557 7.225 14.532", "Ga -1.518 5.838 7.378", "Ga -3.037 2.927 6.769", "O -1.518 9.991 6.520", "O -1.518 7.484 6.500", "O 0.001 5.851 8.441", "Ga -1.518 2.938 9.680", "Ga 0.001 4.367 13.394", "Ga 0.001 5.756 10.393", "Ga -1.518 1.534 12.603", "O 1.521 4.558 10.515", "O 0.001 8.564 12.513", "O 1.521 7.134 10.597", "O 0.001 5.961 12.424", "O 1.520 4.407 14.430", "O -3.037 2.903 8.662", "Ga 0.001 1.458 15.564", "Ga 1.520 4.277 16.365", "O -3.037 8.877 16.438", "O -3.038 11.485 16.541", "O 1.520 7.225 14.532", "Ga -1.516 2.907 19.352", "Ga 0.001 5.895 18.541", "O -1.519 7.104 18.470", "O -1.518 4.493 18.367", "O 0.002 2.947 20.387", "Ga 1.518 5.801 21.506", "Ga 0.000 2.809 22.326", "O -4.555 7.414 22.386", "O 1.518 4.216 22.493", "O -0.001 5.762 20.473", "Ga -1.519 8.714 19.346", "Ga -3.037 5.894 18.542", "O -4.557 7.103 18.473", "O -4.557 4.494 18.366", "O -3.038 2.950 20.381", "Ga -1.518 5.803 21.511", "Ga 0.002 8.624 22.312", "O -1.521 1.603 22.384", "O -1.512 4.213 22.489", "O -3.036 5.761 20.475", "Ga 1.518 2.906 19.349", "Ga 0.000 0.086 18.541", "O 1.520 7.105 18.473", "O 1.519 4.493 18.366", "O -3.038 8.757 20.380", "Ga -4.557 5.805 21.506", "Ga -3.039 8.629 22.310", "O -1.519 7.416 22.386", "O -1.524 10.025 22.487", "O -3.038 11.568 20.474", "Ga -0.002 1.444 25.349", "Ga 1.520 4.437 24.492", "O 0.004 5.639 24.410", "O -0.003 3.023 24.335", "O -4.531 7.310 26.343", "Ga -3.029 10.162 27.439", "Ga -4.567 7.161 28.288", "O -3.023 6.002 28.331", "O -2.918 8.614 28.502", "O 1.510 4.321 26.436", "Ga 0.019 7.256 25.274", "Ga -1.518 4.432 24.492", "O -3.041 5.637 24.388", "O -3.030 3.036 24.308", "O 1.499 7.260 26.362", "Ga -0.010 4.328 27.466", "Ga -1.503 1.505 28.323", "O -0.014 0.153 28.293", "O 0.045 2.746 28.392", "O -1.526 4.319 26.429", "Ga -3.053 7.243 25.257", "Ga -4.558 4.437 24.487", "O -3.037 11.458 24.442", "O -3.043 8.849 24.312", "O -1.524 7.274 26.267", "Ga -3.038 4.339 27.496", "Ga -1.520 7.260 28.160", "O -0.150 5.887 28.484", "O -0.025 8.501 28.352", "O -1.503 10.119 26.419", "Pt 1.692 6.825 30.779", "Pt -1.130 3.354 31.913", "Pt -0.798 5.644 33.304", "Pt -0.521 8.005 34.770", "Pt -2.888 6.672 31.778", "Pt -2.609 9.100 33.295", "Pt -5.341 5.594 34.814", "Pt 1.003 2.103 30.693", "Pt 1.347 4.461 31.998", "Pt 1.608 6.848 33.508", "Pt -1.125 3.350 34.836", "Pt -0.675 5.655 30.659", "Pt -0.496 8.062 31.811", "Pt -3.225 4.473 33.263", "Pt -2.908 6.750 34.756", "Pt -2.682 9.071 30.649", "Pt -5.290 5.569 31.868", "Pt 1.063 2.080 33.438", "Pt 1.326 4.466 34.827", "Pt -3.241 4.480 36.268", "Pt -2.938 6.796 37.678", "Pt -2.635 9.108 39.098", "Pt -5.372 5.633 40.533", "Pt 1.005 2.157 41.961", "Pt 1.309 4.477 43.411", "Pt 1.612 6.800 44.847", "Pt -1.123 3.316 46.278", "Pt 1.018 2.122 36.237", "Pt 1.317 4.464 37.647", "Pt 1.620 6.792 39.092", "Pt -1.118 3.318 40.532", "Pt -0.814 5.632 41.973", "Pt -0.511 7.958 43.413", "Pt -3.250 4.477 44.847", "Pt -2.946 6.800 46.278", "Pt -0.813 5.670 36.193", "Pt -0.513 7.967 37.681", "Pt -3.245 4.479 39.132", "Pt -2.944 6.806 40.555", "Pt -2.641 9.127 41.977", "Pt -5.379 5.643 43.405", "Pt 1.004 2.154 44.847", "Pt 1.308 4.477 46.278", "Pt -2.626 9.086 36.190", "Pt -5.363 5.608 37.679", "Pt 1.007 2.152 39.084", "Pt 1.313 4.471 40.522", "Pt 1.617 6.794 41.957", "Pt -1.118 3.309 43.404", "Pt -0.819 5.638 44.847", "Pt -0.515 7.962 46.278", "Pt 1.619 6.815 36.281", "Pt -1.123 3.341 37.683", "Pt -0.814 5.650 39.095", "Pt -0.509 7.954 40.551", "Pt -3.246 4.476 41.978", "Pt -2.946 6.802 43.415", "Pt -2.642 9.123 44.847", "Pt -5.377 5.639 46.278"], "doped": ["Ga -4.556 5.838 7.427", "Ga -3.037 8.734 6.818", "O 1.521 4.183 6.569", "O -4.556 7.484 6.549", "O -3.037 5.851 8.489", "Ga -1.518 8.737 9.729", "Ga -3.032 4.354 13.438", "Ga -3.036 5.747 10.440", "Ga -1.514 7.329 12.650", "O -1.517 4.550 10.563", "O -3.033 8.550 12.559", "O -1.516 7.125 10.644", "O -3.034 5.948 12.470", "O -1.513 4.389 14.475", "O -3.037 8.711 8.711", "Ga 0.007 7.241 15.609", "Ga -1.511 4.250 16.408", "O 0.008 3.044 16.481", "O 0.009 5.651 16.584", "O -1.512 7.205 14.577", "Ga 1.521 5.838 7.427", "Ga 0.001 2.927 6.818", "O -1.518 4.183 6.569", "O -1.518 1.676 6.549", "O 0.001 0.043 8.489", "Ga 1.521 2.930 9.729", "Ga -3.032 10.161 13.438", "Ga -3.036 11.555 10.440", "Ga -4.552 7.329 12.649", "O -4.555 4.550 10.563", "O 0.006 2.742 12.559", "O -4.554 7.125 10.644", "O 0.005 0.140 12.470", "O -4.551 4.389 14.474", "O 0.001 2.903 8.711", "Ga -3.031 7.241 15.609", "Ga -1.511 10.059 16.407", "O -3.031 3.044 16.481", "O -3.029 5.651 16.584", "O -4.551 7.205 14.577", "Ga -1.518 5.838 7.427", "Ga -3.037 2.927 6.818", "O -1.518 9.991 6.569", "O -1.518 7.484 6.549", "O 0.001 5.851 8.489", "Ga -1.518 2.930 9.729", "Ga 0.006 4.353 13.438", "Ga 0.003 5.747 10.440", "Ga -1.514 1.521 12.650", "O 1.522 4.550 10.563", "O 0.006 8.550 12.559", "O 1.523 7.125 10.644", "O 0.005 5.948 12.470", "O 1.526 4.389 14.474", "O -3.037 2.903 8.711", "Ga 0.007 1.433 15.609", "Ga 1.527 4.251 16.407", "O -3.031 8.852 16.481", "O -3.030 11.459 16.584", "O 1.526 7.205 14.577", "Ga -1.506 2.875 19.391", "Ga 0.011 5.864 18.583", "O -1.508 7.073 18.512", "O -1.509 4.463 18.409", "O 0.013 2.911 20.425", "Ga 1.530 5.758 21.547", "Ga 0.012 2.767 22.360", "O -4.542 7.371 22.426", "O 1.531 4.172 22.530", "O 0.011 5.723 20.514", "Ga -1.507 8.683 19.387", "Ga -3.027 5.863 18.584", "O -4.547 7.072 18.513", "O -4.548 4.463 18.408", "O -3.027 2.913 20.422", "Ga -1.507 5.760 21.551", "Ga 0.015 8.579 22.352", "O -1.507 1.561 22.422", "O -1.501 4.170 22.527", "O -3.025 5.724 20.515", "Ga 1.529 2.875 19.388", "Ga 0.010 0.056 18.584", "O 1.530 7.073 18.514", "O 1.529 4.463 18.408", "O -3.027 8.721 20.419", "Ga -4.545 5.762 21.547", "Ga -3.025 8.585 22.348", "O -1.507 7.372 22.425", "O -1.507 9.981 22.526", "O -3.026 11.530 20.515", "Ga 0.015 1.394 25.367", "Ga 1.533 4.384 24.532", "O 0.021 5.591 24.455", "O 0.008 2.978 24.364", "O -4.524 7.264 26.360", "Ga -3.014 10.086 27.478", "Fe -4.544 7.052 28.359", "O -2.974 5.913 28.385", "O -2.885 8.557 28.563", "O 1.525 4.252 26.479", "Ga 0.032 7.206 25.324", "Ga -1.499 4.382 24.531", "O -3.022 5.583 24.431", "O -3.016 2.984 24.351", "O 1.526 7.205 26.399", "Ga 0.011 4.257 27.518", "Ga -1.503 1.421 28.352", "O -0.014 0.074 28.350", "O 0.055 2.696 28.496", "O -1.496 4.247 26.467", "Ga -3.042 7.195 25.290", "Ga -4.542 4.386 24.526", "O -3.026 11.403 24.475", "O -3.025 8.802 24.348", "O -1.516 7.223 26.312", "Ga -3.010 4.267 27.525", "Ga -1.495 7.199 28.208", "O -0.110 5.833 28.500", "O -0.005 8.439 28.381", "O -1.486 10.070 26.460", "Pt 1.592 6.868 30.824", "Pt -1.234 3.404 31.951", "Pt -0.891 5.691 33.338", "Pt -0.612 8.053 34.787", "Pt -2.983 6.730 31.797", "Pt -2.704 9.147 33.312", "Pt -5.429 5.638 34.808", "Pt 0.881 2.174 30.655", "Pt 1.254 4.508 32.012", "Pt 1.517 6.886 33.538", "Pt -1.210 3.385 34.854", "Pt -0.772 5.702 30.686", "Pt -0.597 8.108 31.838", "Pt -3.323 4.527 33.274", "Pt -3.002 6.802 34.767", "Pt -2.771 9.117 30.657", "Pt -5.376 5.611 31.854", "Pt 0.968 2.118 33.388", "Pt 1.241 4.495 34.834", "Pt -3.321 4.524 36.274", "Pt -3.003 6.833 37.686", "Pt -2.684 9.136 39.108", "Pt -5.405 5.651 40.542", "Pt 0.986 2.169 41.967", "Pt 1.301 4.484 43.413", "Pt 1.612 6.800 44.847", "Pt -1.123 3.316 46.278", "Pt 0.943 2.149 36.221", "Pt 1.254 4.483 37.652", "Pt 1.572 6.812 39.098", "Pt -1.150 3.335 40.533", "Pt -0.833 5.643 41.972", "Pt -0.518 7.962 43.413", "Pt -3.250 4.477 44.847", "Pt -2.946 6.800 46.278", "Pt -0.890 5.706 36.203", "Pt -0.578 8.002 37.685", "Pt -3.294 4.505 39.136", "Pt -2.976 6.823 40.559", "Pt -2.659 9.137 41.981", "Pt -5.386 5.648 43.408", "Pt 1.004 2.154 44.847", "Pt 1.308 4.477 46.278", "Pt -2.706 9.131 36.204", "Pt -5.428 5.643 37.687", "Pt 0.958 2.173 39.092", "Pt 1.279 4.487 40.526", "Pt 1.598 6.805 41.960", "Pt -1.126 3.316 43.406", "Pt -0.819 5.638 44.847", "Pt -0.515 7.962 46.278", "Pt 1.542 6.843 36.297", "Pt -1.184 3.366 37.688", "Pt -0.863 5.672 39.092", "Pt -0.542 7.971 40.550", "Pt -3.264 4.485 41.980", "Pt -2.953 6.806 43.417", "Pt -2.642 9.123 44.847", "Pt -5.377 5.639 46.278"]}, "notes_on_the_results": {"warnings": ["In r²SCAN a site in the first atomic layer of β-Ga₂O₃ is only 0.01 eV over the interface's lowest and gives a shift of +0.13 eV, so the shift hangs on which is taken."]}, "run_times": ["r²SCAN relaxation in our DFT code, 2 runs (179 atoms): 692 to 1,223 s each on 16 vCPUs (AMD EPYC).", "search of the dopant's sites with the learned potential PET-MAD (179 atoms): 272 s on 16 vCPUs (AMD EPYC).", "r²SCAN relaxation in our DFT code, 17 runs (179 atoms): 650 to 1,929 s each on 32 vCPUs (AMD EPYC).", "r²SCAN single point in our DFT code, 6 runs (179 atoms): 1,226 to 1,916 s each on 60 vCPUs (AMD EPYC, Intel Xeon).", "r²SCAN single point in our DFT code, 13 runs (179 atoms): 120 to 1,458 s each on 16 vCPUs (AMD EPYC).", "HSE06 single point in our DFT code, 2 runs (179 atoms): 323 to 398 s each on 32 vCPUs (AMD EPYC).", "run in our DFT code that needed a larger machine, 8 runs (179 atoms): 642 to 839 s each on 32 vCPUs (AMD EPYC).", "run in our DFT code that needed a larger machine, 8 runs (179 atoms): 1,075 to 4,291 s each on 60 vCPUs (AMD EPYC, Intel Xeon).", "HSE06 single point in our DFT code, with no result, 2 runs: 2,303 to 3,856 s each on 60 vCPUs (Intel Xeon).", "HSE06 single point in our DFT code, 7 runs (179 atoms): 652 to 3,336 s each on 60 vCPUs (AMD EPYC, Intel Xeon).", "r²SCAN band edges of a bulk crystal in our DFT code, 2 runs (10 atoms): 10 to 37 s each on 16 vCPUs (AMD EPYC).", "HSE06 band edges of a bulk crystal in our DFT code (10 atoms): 34 s on 16 vCPUs (AMD EPYC)."]}